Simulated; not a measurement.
{"formula": "Ag2HgSnSeS3", "space_group": "Cm", "property": "effective masses", "method": {"name": "r²SCAN+rVV10 without spin–orbit coupling or phonons, as the bare bands' conductivity masses, averaged over each edge's carriers at 300 K", "program": "The DFT code and BoltzTraP2 26.3.1"}, "notes": ["A carrier's mass is the harmonic mean over directions.", "The distance to the next band is the least at one k-point, among the states within 0.1 eV of the edge.", "A density-of-states mass gives the effective density of states at 300 K, and can lie under the conductivity mass where a band isn't parabolic.", "The remaining notes are on the crystal's structure and ground state.", "The ground state's two gaps alone don't show whether spin–orbit coupling has inverted the bands.", "r²SCAN+rVV10 puts Cu's and Ag's filled d levels too high, so such a compound's gap is typically 0.6 to 1.1 eV too narrow, and can close."], "caution": "Some of these results are doubtful; see the notes after them.", "values": {"electron_mass_mₑ": 0.079, "electron_masses_by_direction_mₑ": {"along b": 0.068, "at 6° from a": 0.074, "at 6° from the normal to the ab plane": 0.1}, "electron_density_of_states_mass_mₑ": 0.068, "effective_density_of_conduction_states_at_300_K_per_cm3": 4.5e+17, "conduction_bottom_at": "Γ", "distance_to_the_next_conduction_band_eV": 2.42, "hole_mass_mₑ": 0.65, "hole_masses_by_direction_mₑ": {"along b": 0.3, "at 5° from the normal to the ab plane": 0.98, "at 5° from a": 3.6}, "hole_density_of_states_mass_mₑ": 1.2, "effective_density_of_valence_states_at_300_K_per_cm3": 3.1e+19, "valence_top_at": "Γ", "distance_to_the_next_valence_band_eV": 0.03}, "structure": {"cell": {"a": 8.246, "b": 8.095, "c": 7.248, "beta": 124.23}, "sites": [["Ag", "4b", 0, 0.2254, 0], ["Hg", "2a", 0.466, 0, 0.4846], ["Sn", "2a", 0.9735, 0, 0.4836], ["Se", "2a", 0.3462, 0, 0.7523], ["S", "2a", 0.8483, 0, 0.7147], ["S", "4b", 0.3643, 0.2616, 0.2386]], "relaxed_in": "r²SCAN+rVV10", "starting_structure": "a calculated one from the Open Quantum Materials Database"}, "ground_state": {"method": "r²SCAN+rVV10", "program": "dft", "energy_above_hull_meV_per_atom": 31, "magnetic_order": "none"}, "notes_on_the_results": {"notes": ["The gap of these bands, 0.19 eV, is well under HSE06's with spin–orbit coupling, 0.80, so a light band's mass is probably too light."], "on_the_method": {"known_error": "These bands' gap is far from HSE06's, which our tests don't cover, and a light band's mass can then be off by a factor of two or more."}}, "run_times": {"this_property": ["r²SCAN+rVV10 single point with band energies, 5 runs (8 atoms, 128 k-points): from 11 s (bands at 72 k-points) to 40 s (bands at 289 k-points) on 16 vCPUs, summing to 2.2 min.", "r²SCAN+rVV10 single point with band energies (8 atoms, 128 k-points, bands at 25 k-points): 25 s on 4 vCPUs (AMD EPYC).", "BoltzTraP2, band interpolation and Boltzmann transport (8 atoms, 4 bands, 614 irreducible k-points): 29 s on 4 vCPUs (AMD EPYC).", "Together these used 39 vCPU-minutes."]}}